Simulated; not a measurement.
{"formula": "MnHfO3", "space_group": "R-3", "property": "surface energy and band edges", "of": {"face": "(0 0 0 1)", "termination": "Mn, with 3 O at 0.87 Å beneath it as cut"}, "method": {"name": "r²SCAN+U (U = 1.7 eV on Mn) on a slab, with HSE06 for the band edges that are marked so", "program": "dft", "known_error": "Magnets with a gap are untested, and on ten faces of other crystals ionisation energies were on average 0.8 eV too low in r²SCAN and 0.4 eV off in HSE06, and up to 1.7 and 1.1 too low. No slab in those tests had a U."}, "notes": ["The slab was started in the crystal's magnetic order, and no other was tried at the face.", "The band edges are the crystal's own, and leave out the face's states in the gap.", "The moments are sizes, for each element's outermost atoms, however deep those lie. Each is within a sphere whose radius is about 0.4 of its atom's shortest bond, so a change in that bond at the face changes the value by that alone.", "The cut breaks 23.7 Mn–O (2.32 Å) bonds per nm², for the two new faces together.", "With a U, the d or f electrons at a face may have several states, and no other was sought.", "The slab is bare and stoichiometric. A learned potential (PET-OMat) chose its cut and starting positions, from which r²SCAN+U relaxed it, with its middle held. A reconstruction may have been missed.", "The values leave out spin–orbit coupling.", "The remaining notes are on the crystal's structure and ground state.", "In our tests on oxides of divalent Mn or Ni, the gap in r²SCAN with a U was mostly too narrow, by up to 1.8 eV.", "r²SCAN+U can choose the wrong magnetic order, or give one to a crystal that really has none."], "values": {"surface_energy_J_per_m2": 0.78, "ionisation_energy_eV": 4.88, "electron_affinity_eV": 0.99, "ionisation_energy_hse06_eV": 5.46, "electron_affinity_hse06_eV": 0.67, "gap_at_face_eV": 3.36, "empty_surface_states_below_conduction_bottom_eV": 0.52, "tensile_surface_stress_averaged_over_directions_N_per_m": -1.9, "outer_atoms_move_out_from_slab_middle_A": {"Mn": -0.51}, "moment_within_spheres_of_topmost_atoms_μB": {"Mn": 3.95}, "their_moment_within_spheres_in_the_crystal_μB": {"Mn": 4.23}}, "structure": {"cell": {"a": 5.407, "c": 14.462}, "sites": [["Mn", "6c", 0, 0, 0.1393], ["Hf", "6c", 0, 0, 0.3527], ["O", "18f", 0.0168, 0.308, 0.2539]], "relaxed_in": "r²SCAN+U (U = 1.7 eV on Mn)", "starting_structure": "a calculated one from the Open Quantum Materials Database", "slab": {"atoms": 50, "thickness_A": 24.1, "surface_cell": {"a": 5.41, "b": 5.41, "gamma": 120.0}}}, "ground_state": {"method": "r²SCAN+U", "program": "dft", "energy_above_hull_meV_per_atom": 31, "magnetic_order": "antiferromagnetic"}, "run_times": {"this_property": ["The learned potential PET-OMat, first guess at the structure, which DFT may not use (10 atoms): 8 s on 4 vCPUs (AMD EPYC).", "The learned potential PET-OMat, screening and relaxations of candidate slabs, 3 runs (at most 96 atoms): from 50 s (1 face) to 4.8 min (14 faces) on 16 vCPUs, summing to 7.4 min.", "r²SCAN+U relaxation in a fixed cell, 6 runs (spin-polarised, cell with vacuum): from 15 s (30 atoms, 9 k-points, 5 steps) to 2.0 min (90 atoms, 6 k-points, 6 steps) on 16 vCPUs, summing to 6.5 min.", "r²SCAN+U single point, 8 runs (spin-polarised, cell with vacuum): from 18 s (30 atoms, 16 k-points) to 2.5 min (90 atoms, 8 k-points) on 16 vCPUs, summing to 8.3 min.", "r²SCAN+U single point, 4 runs (spin-polarised): from 34 s (10 atoms, 80 k-points) to 46 s (30 atoms, 9 k-points, cell with vacuum) on 4 vCPUs (Intel Xeon), summing to 2.6 min.", "r²SCAN+U single point with band energies, 3 runs (spin-polarised, cell with vacuum): from 2.1 min (60 atoms, 12 k-points, bands at 29 k-points) to 5.0 min (90 atoms, 8 k-points, bands at 22 k-points) on 16 vCPUs, summing to 9.6 min.", "r²SCAN+U single point with band energies, 2 runs (10 atoms, bands at 1 k-point, spin-polarised): 14 s (50 k-points) and 16 s (4×4×4 k-mesh) on 4 vCPUs (Intel Xeon).", "HSE06 single point with band energies (10 atoms, 50 k-points, bands at 5 k-points, spin-polarised): 24 s on 16 vCPUs (AMD EPYC).", "HSE06 single point, 3 runs (spin-polarised, cell with vacuum): from 2.1 min (30 atoms, 9 k-points) to 4.8 min (40 atoms, 6 k-points) on 16 vCPUs (Intel Xeon), summing to 10 min.", "Together these used 12 vCPU-hours.", "These runs were for 3 cuts of its faces together."]}}